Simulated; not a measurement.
{"series": "Responses to fields and strains: GaN with 8 Lu on cation sites, in a cell of 48 formula units, as a film", "what_changes": "the strain", "about": "These values are gathered from the members' own records, and the series may have further members that aren't given here. A pair of members is compared in the methods that have both. The methods disagree on it if two put it in opposite orders, each by more than any stated margin, and it's otherwise too close to tell if one is within that margin. Signs are counted likewise. A percentage is null where the mean size is within the margin. Agreement between methods doesn't show that they're right.", "quantities": [{"quantity": "the wurtzite phase's static permittivity along c", "methods_and_checks": ["DFT, for one domain at 0 K, from structures that the learned potential PET-MAD proposed. Each functional has its own relaxations. Against measurements, the static permittivity of stress-free cells in r²SCAN+rVV10 had errors of +0 to +1% (2 values) in GaN."], "members": [{"member": "-3%", "r²SCAN+rVV10": 10.93, "r²SCAN": 11.02, "PBEsol": 11.53, "LDA": 11.12}, {"member": "-2%", "r²SCAN+rVV10": 11.11, "r²SCAN": 11.21, "PBEsol": 11.73, "LDA": 11.3}, {"member": "-1%", "r²SCAN+rVV10": 11.36, "r²SCAN": 11.45, "PBEsol": 12.0, "LDA": 11.55}, {"member": "0%", "r²SCAN+rVV10": 11.68, "r²SCAN": 11.76, "PBEsol": 12.34, "LDA": 11.88}, {"member": "1%", "r²SCAN+rVV10": 12.05, "r²SCAN": 12.12, "PBEsol": 12.75, "LDA": 12.28}, {"member": "2%", "r²SCAN+rVV10": 12.47, "r²SCAN": 12.52, "PBEsol": 13.23, "LDA": 12.75}, {"member": "3%", "r²SCAN+rVV10": 12.92, "r²SCAN": 12.95, "PBEsol": 13.75, "LDA": 13.26}], "agreement": {"margin": 0.05, "all methods": {"on_each_member's_sign": {"agree": 7, "disagree": 0}, "on_each_pair's_order": {"agree": 21, "disagree": 0}}, "r²SCAN against r²SCAN+rVV10": {"on_each_member's_sign": {"agree": 7, "disagree": 0}, "on_each_pair's_order": {"agree": 21, "disagree": 0}, "mean_difference": 0.0729, "mean_absolute_difference_as_percent_of_the_mean_size": 0.6, "mean_absolute_difference_in_changes_between_members_as_percent_of_their_mean_size": 3.3}, "PBEsol against r²SCAN+rVV10": {"on_each_member's_sign": {"agree": 7, "disagree": 0}, "on_each_pair's_order": {"agree": 21, "disagree": 0}, "mean_difference": 0.687, "mean_absolute_difference_as_percent_of_the_mean_size": 5.8, "mean_absolute_difference_in_changes_between_members_as_percent_of_their_mean_size": 11.0}, "LDA against r²SCAN+rVV10": {"on_each_member's_sign": {"agree": 7, "disagree": 0}, "on_each_pair's_order": {"agree": 21, "disagree": 0}, "mean_difference": 0.231, "mean_absolute_difference_as_percent_of_the_mean_size": 2.0, "mean_absolute_difference_in_changes_between_members_as_percent_of_their_mean_size": 7.1}}}, {"quantity": "the wurtzite phase's e33, in C/m²", "methods_and_checks": ["DFT, for one domain at 0 K, from structures that the learned potential PET-MAD proposed. Each functional has its own relaxations. This quantity wasn't checked against measurements in GaN."], "members": [{"member": "-3%", "r²SCAN+rVV10": 0.6, "r²SCAN": 0.53, "PBEsol": 0.54, "LDA": 0.6}, {"member": "-2%", "r²SCAN+rVV10": 0.81, "r²SCAN": 0.74, "PBEsol": 0.75, "LDA": 0.81}, {"member": "-1%", "r²SCAN+rVV10": 1.03, "r²SCAN": 0.96, "PBEsol": 0.98, "LDA": 1.04}, {"member": "0%", "r²SCAN+rVV10": 1.26, "r²SCAN": 1.19, "PBEsol": 1.21, "LDA": 1.28}, {"member": "1%", "r²SCAN+rVV10": 1.49, "r²SCAN": 1.41, "PBEsol": 1.45, "LDA": 1.52}, {"member": "2%", "r²SCAN+rVV10": 1.71, "r²SCAN": 1.63, "PBEsol": 1.69, "LDA": 1.77}, {"member": "3%", "r²SCAN+rVV10": 1.92, "r²SCAN": 1.84, "PBEsol": 1.91, "LDA": 2.0}], "agreement": {"margin": 0.015, "all methods": {"on_each_member's_sign": {"agree": 7, "disagree": 0}, "on_each_pair's_order": {"agree": 21, "disagree": 0}}, "r²SCAN against r²SCAN+rVV10": {"on_each_member's_sign": {"agree": 7, "disagree": 0}, "on_each_pair's_order": {"agree": 21, "disagree": 0}, "mean_difference": -0.0743, "mean_absolute_difference_as_percent_of_the_mean_size": 5.9, "mean_absolute_difference_in_changes_between_members_as_percent_of_their_mean_size": 1.0}, "PBEsol against r²SCAN+rVV10": {"on_each_member's_sign": {"agree": 7, "disagree": 0}, "on_each_pair's_order": {"agree": 21, "disagree": 0}, "mean_difference": -0.0414, "mean_absolute_difference_as_percent_of_the_mean_size": 3.3, "mean_absolute_difference_in_changes_between_members_as_percent_of_their_mean_size": 3.9}, "LDA against r²SCAN+rVV10": {"on_each_member's_sign": {"agree": 7, "disagree": 0}, "on_each_pair's_order": {"agree": 21, "disagree": 0}, "mean_difference": 0.0286, "mean_absolute_difference_as_percent_of_the_mean_size": 2.3, "mean_absolute_difference_in_changes_between_members_as_percent_of_their_mean_size": 6.1}}}, {"quantity": "the wurtzite phase's d33 with its plane clamped, in pm/V", "methods_and_checks": ["DFT, for one domain at 0 K, from structures that the learned potential PET-MAD proposed. Each functional has its own relaxations. This quantity wasn't checked against measurements in GaN."], "members": [{"member": "-3%", "r²SCAN+rVV10": 1.66, "r²SCAN": 1.5, "PBEsol": 1.58, "LDA": 1.64}, {"member": "-2%", "r²SCAN+rVV10": 2.4, "r²SCAN": 2.22, "PBEsol": 2.35, "LDA": 2.39}, {"member": "-1%", "r²SCAN+rVV10": 3.26, "r²SCAN": 3.07, "PBEsol": 3.26, "LDA": 3.26}, {"member": "0%", "r²SCAN+rVV10": 4.25, "r²SCAN": 4.03, "PBEsol": 4.32, "LDA": 4.29}, {"member": "1%", "r²SCAN+rVV10": 5.37, "r²SCAN": 5.12, "PBEsol": 5.53, "LDA": 5.46}, {"member": "2%", "r²SCAN+rVV10": 6.57, "r²SCAN": 6.29, "PBEsol": 6.87, "LDA": 6.76}, {"member": "3%", "r²SCAN+rVV10": 7.8, "r²SCAN": 7.51, "PBEsol": 8.29, "LDA": 8.12}], "agreement": {"margin": 0.05, "all methods": {"on_each_member's_sign": {"agree": 7, "disagree": 0}, "on_each_pair's_order": {"agree": 21, "disagree": 0}}, "r²SCAN against r²SCAN+rVV10": {"on_each_member's_sign": {"agree": 7, "disagree": 0}, "on_each_pair's_order": {"agree": 21, "disagree": 0}, "mean_difference": -0.224, "mean_absolute_difference_as_percent_of_the_mean_size": 5.0, "mean_absolute_difference_in_changes_between_members_as_percent_of_their_mean_size": 2.3}, "PBEsol against r²SCAN+rVV10": {"on_each_member's_sign": {"agree": 7, "disagree": 0}, "on_each_pair's_order": {"agree": 21, "disagree": 0}, "mean_difference": 0.127, "mean_absolute_difference_as_percent_of_the_mean_size": 3.7, "mean_absolute_difference_in_changes_between_members_as_percent_of_their_mean_size": 8.9}, "LDA against r²SCAN+rVV10": {"on_each_member's_sign": {"agree": 7, "disagree": 0}, "on_each_pair's_order": {"agree": 21, "disagree": 0}, "mean_difference": 0.0871, "mean_absolute_difference_as_percent_of_the_mean_size": 2.1, "mean_absolute_difference_in_changes_between_members_as_percent_of_their_mean_size": 5.2}}}, {"quantity": "the wurtzite phase's thickness coupling kt², in %", "methods_and_checks": ["DFT, for one domain at 0 K, from structures that the learned potential PET-MAD proposed. Each functional has its own relaxations. This quantity wasn't checked against measurements in GaN."], "members": [{"member": "-3%", "r²SCAN+rVV10": 1.0, "r²SCAN": 0.8, "PBEsol": 0.8, "LDA": 1.0}, {"member": "-2%", "r²SCAN+rVV10": 1.9, "r²SCAN": 1.6, "PBEsol": 1.7, "LDA": 1.9}, {"member": "-1%", "r²SCAN+rVV10": 3.2, "r²SCAN": 2.8, "PBEsol": 2.9, "LDA": 3.2}, {"member": "0%", "r²SCAN+rVV10": 4.9, "r²SCAN": 4.4, "PBEsol": 4.6, "LDA": 5.0}, {"member": "1%", "r²SCAN+rVV10": 7.0, "r²SCAN": 6.3, "PBEsol": 6.6, "LDA": 7.1}, {"member": "2%", "r²SCAN+rVV10": 9.2, "r²SCAN": 8.5, "PBEsol": 9.0, "LDA": 9.6}, {"member": "3%", "r²SCAN+rVV10": 11.6, "r²SCAN": 10.8, "PBEsol": 11.5, "LDA": 12.1}], "agreement": {"margin": 0.15, "all methods": {"on_each_member's_sign": {"agree": 7, "disagree": 0}, "on_each_pair's_order": {"agree": 21, "disagree": 0}}, "r²SCAN against r²SCAN+rVV10": {"on_each_member's_sign": {"agree": 7, "disagree": 0}, "on_each_pair's_order": {"agree": 21, "disagree": 0}, "mean_difference": -0.514, "mean_absolute_difference_as_percent_of_the_mean_size": 9.3, "mean_absolute_difference_in_changes_between_members_as_percent_of_their_mean_size": 5.8}, "PBEsol against r²SCAN+rVV10": {"on_each_member's_sign": {"agree": 7, "disagree": 0}, "on_each_pair's_order": {"agree": 21, "disagree": 0}, "mean_difference": -0.243, "mean_absolute_difference_as_percent_of_the_mean_size": 4.4, "mean_absolute_difference_in_changes_between_members_as_percent_of_their_mean_size": 2.4}, "LDA against r²SCAN+rVV10": {"on_each_member's_sign": {"agree": 7, "disagree": 0}, "on_each_pair's_order": {"agree": 21, "disagree": 0}, "mean_difference": 0.157, "mean_absolute_difference_as_percent_of_the_mean_size": 2.8, "mean_absolute_difference_in_changes_between_members_as_percent_of_their_mean_size": 4.8}}}, {"quantity": "the wurtzite phase's C33, in GPa", "methods_and_checks": ["DFT, for one domain at 0 K, from structures that the learned potential PET-MAD proposed. Each functional has its own relaxations. Against measurements, the stiffness of stress-free cells in r²SCAN+rVV10 had errors of −2 to +5% (5 values) in GaN."], "members": [{"member": "-3%", "r²SCAN+rVV10": 360.0, "r²SCAN": 356.0, "PBEsol": 341.0, "LDA": 364.0}, {"member": "-2%", "r²SCAN+rVV10": 337.0, "r²SCAN": 334.0, "PBEsol": 320.0, "LDA": 341.0}, {"member": "-1%", "r²SCAN+rVV10": 316.0, "r²SCAN": 313.0, "PBEsol": 299.0, "LDA": 319.0}, {"member": "0%", "r²SCAN+rVV10": 296.0, "r²SCAN": 294.0, "PBEsol": 280.0, "LDA": 298.0}, {"member": "1%", "r²SCAN+rVV10": 277.0, "r²SCAN": 276.0, "PBEsol": 262.0, "LDA": 279.0}, {"member": "2%", "r²SCAN+rVV10": 261.0, "r²SCAN": 260.0, "PBEsol": 245.0, "LDA": 261.0}, {"member": "3%", "r²SCAN+rVV10": 246.0, "r²SCAN": 245.0, "PBEsol": 231.0, "LDA": 246.0}], "agreement": {"margin": 1.5, "all methods": {"on_each_member's_sign": {"agree": 7, "disagree": 0}, "on_each_pair's_order": {"agree": 21, "disagree": 0}}, "r²SCAN against r²SCAN+rVV10": {"on_each_member's_sign": {"agree": 7, "disagree": 0}, "on_each_pair's_order": {"agree": 21, "disagree": 0}, "mean_difference": -2.14, "mean_absolute_difference_as_percent_of_the_mean_size": 0.7, "mean_absolute_difference_in_changes_between_members_as_percent_of_their_mean_size": 2.8}, "PBEsol against r²SCAN+rVV10": {"on_each_member's_sign": {"agree": 7, "disagree": 0}, "on_each_pair's_order": {"agree": 21, "disagree": 0}, "mean_difference": -16.4, "mean_absolute_difference_as_percent_of_the_mean_size": 5.5, "mean_absolute_difference_in_changes_between_members_as_percent_of_their_mean_size": 3.2}, "LDA against r²SCAN+rVV10": {"on_each_member's_sign": {"agree": 7, "disagree": 0}, "on_each_pair's_order": {"agree": 21, "disagree": 0}, "mean_difference": 2.14, "mean_absolute_difference_as_percent_of_the_mean_size": 0.7, "mean_absolute_difference_in_changes_between_members_as_percent_of_their_mean_size": 3.9}}}]}